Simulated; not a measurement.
{"formula": "Li3VO4", "space_group": "Pnma", "property": "phonon spectrum", "method": {"name": "harmonic phonons by finite displacements in r²SCAN", "program": "The DFT code for the forces and phonopy 4.13 for the interpolation, with our own scripts for the force constants and sums", "known_error": "In our tests of r²SCAN on insulators without moments, the highest optical frequency at Γ, without any longitudinal shift, was typically 1.3% from the measured one (91 crystals) and the entropy at 298 K 1.2% (62), with nine in ten within about 6 and 4%, but one soft polar mode was 30% too low."}, "notes": ["The force constants are from frozen waves at 8 distinct wavevectors, on a superlattice that is at least 10 Å across.", "The LO–TO splitting is from Born charges and ε∞ found by perturbation theory with r²SCAN.", "The optical frequencies at Γ are without the shift of the longitudinal modes.", "The sums over the modes are given whether or not the crystal survives to each temperature, and leave out anharmonicity and thermal expansion.", "An instability between the calculated wavevectors could be missed, as could a weak one to a uniform strain.", "The Debye temperature is that of a Debye spectrum with the same mean frequency, and can lie far from the usual one, which rests on the sound waves.", "The dispersion's lines are in the reciprocal axes of the conventional cell, and run from Γ up to the wave that doubles the primitive cell. A point with * is interpolated, which is least sure for the lowest branches, and can make a real mode imaginary. At ζ = 0 the longitudinal modes have their shift for that direction. Only the lowest and the highest modes are listed, and … stands for the rest.", "Wavevectors q are in the reciprocal axes of the conventional cell.", "The remaining notes are on the crystal's structure and ground state.", "In a chromate or an alkali metal's vanadate, the gap in r²SCAN can be too wide, as four were by 15 to 23% in our tests."], "structure": {"cell": {"a": 10.795, "b": 6.294, "c": 5.052}, "sites": [["Li", "4c", 0.079, 0.25, 0.1931], ["Li", "8d", 0.1665, 0.5042, 0.812], ["V", "4c", 0.4141, 0.25, 0.8169], ["O", "4c", 0.0635, 0.25, 0.7942], ["O", "4c", 0.4137, 0.25, 0.157], ["O", "8d", 0.1616, 0.5275, 0.2073]], "relaxed_in": "r²SCAN", "starting_structure": "a calculated one from the Materials Project"}, "values": {"has_imaginary_modes": false, "highest_frequency_cm-1": 954, "optical_frequencies_at_gamma_cm-1": [82, 96, 124, 132, 133, 138, 143, 151, 162, 166, 174, 195, 197, 212, 225, 228, 241, 242, 264, 269, 292, 296, 309, 312, 312, 312, 314, 322, 323, 328, 329, 339, 351, 351, 354, 356, 358, 366, 366, 369, 375, 377, 380, 383, 384, 386, 393, 400, 411, 426, 427, 433, 441, 445, 448, 450, 460, 463, 465, 467, 473, 473, 475, 476, 477, 481, 482, 483, 486, 488, 489, 492, 496, 505, 507, 508, 587, 797, 804, 804, 804, 810, 813, 818, 835, 845, 849, 853, 856, 858, 861, 878, 946], "highest_longitudinal_frequency_at_gamma_cm-1": 954, "frequencies_at_zone_boundary_cm-1": {"q = (1/2, 0, 0)": [53, 53, 57, 57, 96, 96, 139, 139, 152, 152, 156, 156, 174, 174, 191, 191, 199, 199, 227, 227, 257, 257, 287, 287, 303, 303, 312, 312, 313, 313, 324, 324, 324, 324, 344, 344, 348, 348, 365, 365, 369, 369, 370, 370, 379, 379, 393, 393, 397, 397, 411, 411, 412, 412, 433, 433, 445, 445, 453, 453, 464, 464, 471, 471, 476, 476, 478, 478, 484, 484, 490, 490, 490, 490, 498, 498, 508, 508, 585, 585, 799, 799, 807, 807, 810, 810, 827, 827, 850, 850, 850, 850, 870, 870, 951, 951], "q = (1/2, 1/2, 0)": [95, 95, 95, 95, 116, 116, 116, 116, 174, 174, 174, 174, 190, 190, 190, 190, 240, 240, 240, 240, 261, 261, 261, 261, 304, 304, 304, 304, 319, 319, 319, 319, 330, 330, 330, 330, 351, 351, 351, 351, 364, 364, 364, 364, 380, 380, 380, 380, 397, 397, 397, 397, 411, 411, 411, 411, 457, 457, 457, 457, 469, 469, 469, 469, 476, 476, 476, 476, 485, 485, 485, 485, 496, 496, 496, 496, 550, 550, 550, 550, 798, 798, 798, 798, 818, 818, 818, 818, 859, 859, 859, 859, 914, 914, 914, 914], "q = (0, 1/2, 0)": [100, 100, 106, 106, 114, 114, 122, 122, 156, 156, 173, 173, 189, 189, 199, 199, 229, 229, 240, 240, 261, 261, 281, 281, 298, 298, 307, 307, 308, 308, 318, 318, 331, 331, 333, 333, 341, 341, 362, 362, 365, 365, 368, 368, 370, 370, 381, 381, 383, 383, 409, 409, 412, 412, 430, 430, 445, 445, 460, 460, 467, 467, 471, 471, 476, 476, 478, 478, 482, 482, 486, 486, 490, 490, 499, 499, 532, 532, 567, 567, 802, 802, 804, 804, 805, 805, 822, 822, 856, 856, 862, 862, 912, 912, 915, 915], "q = (0, 0, 1/2)": [110, 110, 119, 119, 132, 132, 139, 139, 143, 143, 160, 160, 167, 167, 170, 170, 191, 191, 194, 194, 212, 212, 242, 242, 276, 276, 279, 279, 292, 292, 311, 311, 322, 322, 323, 323, 360, 360, 366, 366, 370, 370, 379, 379, 385, 385, 398, 398, 411, 411, 429, 429, 440, 440, 443, 443, 455, 455, 457, 457, 463, 463, 470, 470, 472, 472, 477, 477, 482, 482, 482, 482, 489, 489, 494, 494, 546, 546, 564, 564, 820, 820, 827, 827, 832, 832, 838, 838, 858, 858, 863, 863, 885, 885, 905, 905], "q = (0, 1/2, 1/2)": [114, 114, 114, 114, 134, 134, 140, 140, 148, 148, 180, 180, 180, 180, 197, 197, 204, 204, 204, 204, 216, 216, 227, 227, 281, 281, 296, 296, 302, 302, 306, 306, 328, 328, 332, 332, 346, 346, 359, 359, 367, 367, 375, 375, 391, 391, 397, 397, 399, 399, 407, 407, 419, 419, 428, 428, 444, 444, 460, 460, 468, 468, 470, 470, 475, 475, 479, 479, 486, 486, 486, 486, 494, 494, 499, 499, 530, 530, 572, 572, 813, 813, 821, 821, 852, 852, 853, 853, 862, 862, 869, 869, 871, 871, 903, 903], "q = (1/2, 0, 1/2)": [117, 117, 123, 123, 126, 126, 137, 137, 147, 147, 161, 161, 170, 170, 173, 173, 191, 191, 195, 195, 200, 200, 240, 240, 277, 277, 285, 285, 290, 290, 303, 303, 306, 306, 330, 330, 363, 363, 363, 363, 378, 378, 385, 385, 389, 389, 414, 414, 416, 416, 416, 416, 418, 418, 447, 447, 449, 449, 458, 458, 466, 466, 466, 466, 469, 469, 481, 481, 482, 482, 491, 491, 492, 492, 495, 495, 544, 544, 559, 559, 823, 823, 827, 827, 832, 832, 834, 834, 860, 860, 862, 862, 888, 888, 903, 903], "q = (1/2, 1/2, 1/2)": [117, 117, 117, 117, 142, 142, 142, 142, 152, 152, 152, 152, 181, 181, 181, 181, 202, 202, 202, 202, 232, 232, 232, 232, 293, 293, 293, 293, 307, 307, 307, 307, 327, 327, 327, 327, 352, 352, 352, 352, 368, 368, 368, 368, 391, 391, 391, 391, 402, 402, 402, 402, 424, 424, 424, 424, 458, 458, 458, 458, 469, 469, 469, 469, 474, 474, 474, 474, 490, 490, 490, 490, 492, 492, 492, 492, 550, 550, 550, 550, 820, 820, 820, 820, 847, 847, 847, 847, 866, 866, 866, 866, 890, 890, 890, 890]}, "dispersion_cm-1": {"(ζ, 0, 0)": {"ζ = 0": [0, 0, 0, 82, 97, 124, 132, 133, 138, 143, 151, 162, 166, 174, 195, 197, 212, "…", 856, 858, 878, 946, 954], "ζ = 1/4*": [27, 29, 50, 73, 83, 129, 131, 136, 139, 152, 155, 160, 161, 173, 193, "…", 853, 863, 876, 948, 953], "ζ = 1/2": [53, 53, 57, 57, 96, 96, 139, 139, 152, 152, 156, 156, 174, 174, 191, 191, 199, 199, 227, 227, 257, 257, 287, 287, 303, 303, 312, 312, 313, 313, "…", 827, 827, 850, 850, 850, 850, 870, 870, 951, 951]}, "(0, ζ, 0)": {"ζ = 0": [0, 0, 0, 82, 96, 124, 132, 133, 138, 143, 151, 162, 166, 174, 195, 197, 212, "…", 858, 861, 878, 932, 946], "ζ = 1/4*": [49, 55, 86, 91, 103, 129, 132, 147, 149, 151, 158, 163, 175, 182, 186, "…", 870, 881, 886, 927, 939], "ζ = 1/2": [100, 100, 106, 106, 114, 114, 122, 122, 156, 156, 173, 173, 189, 189, 199, 199, 229, 229, 240, 240, 261, 261, 281, 281, 298, 298, 307, 307, 308, 308, "…", 822, 822, 856, 856, 862, 862, 912, 912, 915, 915]}, "(0, 0, ζ)": {"ζ = 0": [0, 0, 0, 82, 96, 124, 132, 133, 138, 143, 151, 162, 167, 174, 195, 197, 212, "…", 858, 861, 878, 920, 948], "ζ = 1/4*": [61, 67, 91, 101, 102, 118, 134, 134, 138, 155, 156, 160, 176, 183, 187, "…", 857, 873, 874, 912, 931], "ζ = 1/2": [110, 110, 119, 119, 132, 132, 139, 139, 143, 143, 160, 160, 167, 167, 170, 170, 191, 191, 194, 194, 212, 212, 242, 242, 276, 276, 279, 279, 292, 292, "…", 838, 838, 858, 858, 863, 863, 885, 885, 905, 905]}}, "density_of_states": {"bin_width_cm-1": 50, "percent_of_modes": [0, 2, 7, 9, 5, 5, 11, 12, 8, 19, 4, 2, 0, 0, 0, 0, 8, 6, 2, 0]}, "mean_frequency_cm-1": 426, "mean_frequency_by_element_cm-1": {"Li": 408, "V": 419, "O": 442}, "debye_temperature_of_the_mean_frequency_K": 818, "widest_gap_cm-1": 210, "branch_groups": [{"branches": 80, "range_cm-1": [0, 587], "kinetic_energy_percent": {"O": 45, "Li": 45, "V": 10}}, {"branches": 16, "range_cm-1": [797, 954], "kinetic_energy_percent": {"O": 73, "V": 25}}], "zero_point_energy_meV_per_atom": 79.3, "vibrational_free_energy_meV_per_atom": {"50 K": 79, "100 K": 78, "200 K": 72, "298 K": 60, "600 K": -12, "1000 K": -161}, "vibrational_entropy_J_per_K_mol_atoms": {"50 K": 0.6, "100 K": 2.8, "200 K": 9.2, "298 K": 15.3, "600 K": 29.6, "1000 K": 41.5}, "isochoric_heat_capacity_J_per_K_mol_atoms": {"50 K": 1.5, "100 K": 5.5, "200 K": 13.2, "298 K": 17.6, "600 K": 22.5, "1000 K": 24.0}, "isochoric_specific_heat_at_298_K_J_per_g_K": 1.04, "mean_on_site_force_constant_N_per_m": {"Li": 73, "V": 825, "O": 247}, "rms_displacement_along_one_axis_at_298_K_Å": {"Li": 0.113, "V": 0.076, "O": 0.096}, "rms_displacement_along_one_axis_at_0_K_Å": {"Li": 0.082, "V": 0.039, "O": 0.06}, "rms_displacement_by_axis_at_298_K_Å": {"Li": {"a": 0.109, "b": 0.108, "c": 0.122}, "V": {"a": 0.076, "b": 0.075, "c": 0.077}, "O": {"a": 0.094, "b": 0.094, "c": 0.101}}}, "measured": ["Measured on Li3VO4 (Pmn21): highest zone-centre phonon 884 cm⁻¹ (powder, infrared absorption)."], "ground_state": {"method": "r²SCAN", "program": "dft", "energy_above_hull_meV_per_atom": 5, "magnetic_order": "none"}, "notes_on_the_results": {"notes": ["The zone's boundary is listed only where a wave doubles the cell. The softest mode there has 48% of its kinetic energy on O, 38% on V and 15% on Li, and moves the atoms mostly along b.", "The remaining notes are on the crystal's structure and ground state.", "The crystal lies 5 meV per atom above another structure of this formula, a measured one (COD 1528868) in space group Pmn2_1."]}, "run_times": {"this_property": ["r²SCAN single point (32 atoms, 32 k-points): 18 s on 4 vCPUs (Intel Xeon).", "r²SCAN single point, 120 runs: from 8 s (32 atoms, 32 k-points) to 25 s (64 atoms, 16 k-points) on 16 vCPUs (AMD EPYC), summing to 31 min.", "r²SCAN DFPT permittivity and Born charges with their ground state (32 atoms, 36 k-points, further k-points of its own for the field's response): 14 s on 16 vCPUs (AMD EPYC).", "phonopy, phonon spectrum and thermal properties from given force constants (32 atoms): 15 s on 4 vCPUs (Intel Xeon).", "phonopy, phonon density of states from given force constants (32 atoms): 3 s on 4 vCPUs (Intel Xeon).", "phonopy, phonon dispersion from given force constants (32 atoms): 3 s on 4 vCPUs (Intel Xeon).", "Together these used 8.4 vCPU-hours."]}}